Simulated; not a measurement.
{"formula": "Tl2ReCl5F", "space_group": "I4mm", "property": "a calculation that gave no result", "of": {"calculation": "magnetocrystalline anisotropy", "settings": {"functional": "r2SCAN", "self-consistent": false}}, "method": {"name": "magnetocrystalline anisotropy, for the crystal as relaxed in r²SCAN+rVV10", "program": "dft"}, "notes": ["The remaining notes are on the crystal's structure and ground state.", "Without a U, the gap in r²SCAN+rVV10 of a compound with moments on an open d shell can be several times too narrow.", "With spin–orbit coupling a gap in r²SCAN+rVV10 is usually too narrow, so it needn't be nearer the real one than the gap without.", "The magnetic orders were compared without spin–orbit coupling, which is strong on Re, and can change which is lowest.", "r²SCAN+rVV10 can choose the wrong magnetic order, or give one to a crystal that really has none."], "structure": {"cell": {"a": 6.859, "c": 9.48}, "sites": [["Tl", "4b", 0, 0.5, 0], ["Re", "2a", 0, 0, 0.2486], ["Cl", "2a", 0, 0, 0.4957], ["Cl", "8c", 0.243, 0.243, 0.2472], ["F", "2a", 0, 0, 0.0429]], "relaxed_in": "r²SCAN+rVV10", "starting_structure": "a calculated one from the Alexandria database"}, "ground_state": {"method": "r²SCAN+rVV10", "program": "dft", "energy_above_hull_meV_per_atom": 20, "magnetic_order": "antiferromagnetic"}, "notes_on_the_results": {"notes": ["The anisotropy is not settled, since the spins' response to spin–orbit coupling could not be solved in second variation. Self-consistent runs, which don't need that response, weren't made."]}, "run_times": {"this_calculation": ["r²SCAN single point with force-theorem magnetic anisotropy, stopped by an error (18 atoms, 32 k-points, spin-polarised): 1.8 min on 16 vCPUs (Intel Xeon).", "r²SCAN single point (18 atoms, 32 k-points, spin-polarised): 33 s on 4 vCPUs (Intel Xeon).", "pymatgen, Ewald sums of magnetic dipoles: 1 s on 4 vCPUs (AMD EPYC).", "Together these used 30 vCPU-minutes."]}}